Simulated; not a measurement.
{"formula": "Mg2Pd5Sn", "space_group": "Pbam", "property": "electric field gradients and quadrupole couplings", "method": {"name": "r²SCAN", "program": "our DFT code", "known_error": "In our tests on 74 crystals, 83 quadrupole couplings of various elements lay typically 10% from the measured ones, and within 25% four times in five, though small ones can be far off."}, "notes": ["The gradients are for atoms at rest. Vzz is the tensor's principal value of largest size. A coupling is the size of eQVzz/h, for the isotope's tabulated quadrupole moment Q (Stone, IAEA, INDC(NDS)-0833, 2021). A site's number counts its element's sites in the structure's order.", "Spin–orbit coupling is left out, which can move the gradients at and beside Sn. In our tests it moved some heavy elements' by next to nothing, and Bi's in Bi₂Se₃ by over half."], "caution": "Some of these results are doubtful; see the notes after them.", "values": {"sites": {"Mg": {"Vzz_1e21_V_per_m2": 0.35, "asymmetry": 0.96, "Vzz_axis": "at 50° to its shortest bond (to Pd)", "isotope": "25Mg", "quadrupole_coupling_size_MHz": 1.71, "highest_NQR_line_MHz": 0.455}, "Pd1": {"Vzz_1e21_V_per_m2": -5.69, "asymmetry": 0.95, "isotope": "105Pd", "quadrupole_coupling_size_MHz": 90.9, "highest_NQR_line_MHz": 24.2}, "Pd2": {"Vzz_1e21_V_per_m2": -4.2, "asymmetry": 0.61, "isotope": "105Pd", "quadrupole_coupling_size_MHz": 67.0, "highest_NQR_line_MHz": 18.9}, "Pd3": {"Vzz_1e21_V_per_m2": -4.85, "asymmetry": 0.04, "isotope": "105Pd", "quadrupole_coupling_size_MHz": 77.4, "highest_NQR_line_MHz": 23.2}, "Sn": {"Vzz_1e21_V_per_m2": 6.71, "asymmetry": 0.53}}}, "structure": {"cell": {"a": 5.553, "b": 10.952, "c": 4.158}, "sites": [["Mg", "4g", 0.1819, 0.1414, 0], ["Pd", "2b", 0, 0, 0.5], ["Pd", "4g", 0.2028, 0.3868, 0], ["Pd", "4h", 0.0632, 0.745, 0.5], ["Sn", "2d", 0, 0.5, 0.5]], "relaxed_in": "r²SCAN", "starting_structure": "a calculated one from the Alexandria database"}, "ground_state": {"method": "r²SCAN", "program": "our DFT code", "energy_above_hull_meV_per_atom": 0, "magnetic_order": "none"}, "notes_on_the_results": {"notes": ["The gradient at Pd1, Pd2 and Pd3 is what is left of large parts that cancel. In our repeats of gradients over 0.3 × 10²¹ V/m² that passed our other checks, our DFT code's and VASP's sizes differed by over a quarter at 3 of 36 sites of Pd and 12 of 55 of Pt.", "At Pd1, Pd2, Pd3 and Sn, a coarser mesh of k-points may change the gradient by up to a quarter, or by 0.04 × 10²¹ V/m² where it is small.", "Where the asymmetry is near 1, Vzz's sign and axis say little."]}, "run_times": {"this_property": ["Our DFT code, r²SCAN single point with electric field gradients, 2 runs (16 atoms): 17 s (378 k-points) and 22 s (704 k-points) on 16 vCPUs (AMD EPYC)."]}}